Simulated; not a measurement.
{"formula": "Nb4C2PS", "space_group": "P-6m2", "property": "optical response and colour of a metal", "method": {"name": "r²SCAN", "program": "dft", "known_error": "In our tests on 21 metals, its reflectance near 633 nm missed the measured one by 4 percentage points in the median, but by 19 to 28 in copper, TiN and AuAl₂, and in an earlier test by 38 in VN."}, "notes": ["The spectrum is that of independent particles, without local fields or spin–orbit coupling. The free electrons' damping isn't calculated, but taken as 0.1 eV. The transitions between bands are smeared by 0.1 eV, and their lifetimes, which would smooth peaks and dips, are left out.", "A reflectance is a flat surface's at normal incidence, and the colour is that of its mirror reflection in daylight. They and ε are means over polarisations. The film is free-standing and has that mean ε, and the sunlight is AM1.5G. The sphere is far smaller than the wavelength, and a value for a range is a mean over photon energy.", "The lowest plasmon is taken as the first energy at which ε₁ rises through zero with an ε₂ under 2, or under 5 if that zero is sharp. The strongest peak of energy loss can lie far higher. Over 8 eV ε₁ often grazes zero, so the plasmon can be many eV wide, and another zero could have counted. Its energy hasn't been tested against measurement."], "values": {"unscreened_plasma_energy_of_free_electrons_eV": 4.77, "least_unscreened_plasma_energy_over_polarisations_eV": 3.65, "polarisation_of_plasmon_and_onset": "across c", "lowest_plasmon_eV": 22.3, "interband_onset_eV": null, "reflectance_percent": {"450 nm": 45, "550 nm": 48, "633 nm": 53, "650 nm": 56}, "permittivity_at_633_nm": {"ε1": -3.7, "ε2": 14}, "interband_ε2": {"0.5 eV": 45, "0.75 eV": 61, "1 eV": 64, "1.25 eV": 39, "1.5 eV": 23, "2 eV": 13, "3 eV": 12, "5 eV": 12}, "plasmonic_quality_−ε1/ε2_at_633_nm": 0.27, "colour_CIELAB": {"L*": 75, "a*": 1, "b*": 4, "C*": 4}, "sunlight_absorbed_by_an_opaque_piece_percent": 39, "daylight_through_a_10_nm_film_percent": 30, "width_of_hyperbolic_range_eV": 0.0, "absorption_of_a_small_sphere_in_water_um2_per_um3": {"400 to 700 nm": 18, "700 to 1350 nm": 4.5}, "mean_interband_ε2_from_800_to_2500_nm": 48}, "structure": {"cell": {"a": 3.319, "c": 11.522}, "sites": [["Nb", "2g", 0, 0, 0.3437], ["Nb", "2h", "1/3", "2/3", 0.15], ["C", "2i", "2/3", "1/3", 0.2504], ["P", "1a", 0, 0, 0], ["S", "1d", "1/3", "2/3", 0.5]], "relaxed_in": "r²SCAN", "starting_structure": "a calculated one from the Open Quantum Materials Database"}, "ground_state": {"method": "r²SCAN", "program": "dft", "energy_above_hull_meV_per_atom": 30, "magnetic_order": "none"}, "notes_on_the_results": {"notes": ["The free electrons' plasma energy is 4.77 eV (5.2 across c and 3.6 along c). The plasmon is given for light polarised across c, where the crystal conducts best. That polarisation's ε₁ first rises through zero at 2.07 eV, but with an ε₂ of 12 that is too damped to count as a plasmon. The lowest zero that is sharp, or has little loss, is the plasmon at 22.30 eV.", "Up to 8 eV, the mean ε₂ of the transitions between bands has a local peak of 78 at 0.9 eV. For light polarised across c, the ε₂ of the transitions between bands is already over 1 at 0.3 eV, the lowest energy that is looked at, so no onset is given. A clear window, in which it stays under 1 just above the plasmon, is looked for only where the plasmon lies under 5 eV.", "At 633 nm, depending on the polarisation, it reflects 50% across c and 59% along c, a contrast of 10 points by the unrounded values.", "The absorption of a small sphere of it in water has no strong, clear peak between 0.5 and 5 eV, but rises to 39 μm² per μm³ by 5 eV. The sphere's plasmon needs ε₁ near −3.5 and a small ε₂.", "From 3.96 eV to 5.01 eV, ε₁ is negative for one polarisation and positive for another, and that is the widest of several such stretches. But to count as hyperbolic it has to be larger in size than ε₂ in both, and no such range is 0.05 eV wide. Within that stretch it comes nearest at 4.28 eV, where ε is 5.2 + 12i across c and −1.9 + 11i along c."]}, "run_times": {"this_property": ["r²SCAN single point with independent-particle optics (8 atoms, 676 k-points, 93 bands, k·p interpolation between the k-points): 67 s on 4 vCPUs (AMD EPYC)."]}}